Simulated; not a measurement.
{"material": "amorphous Ti₇₁Nb₂₉ oxide", "nominal_atomic_percent": {"Nb": 9.22, "O": 68.2, "Ti": 22.58}, "how_its_cells_were_made": "The learned potential PET-MAD-S 1.6 cooled 6 melts of about 101 atoms (starting temperature 3400 to 3700 K) at 74 to 81 K/ps, with its pressure corrected to DFT's, to 45% of their starting temperature, and then to 300 K in a few ps. VASP, in r²SCAN+rVV10 without spin, then relaxed each glass's atoms and volume at 0 K. Springs kept the hot anions from pairing. So fast a quench leaves more disorder than a real glass has, and the composition may really crystallise or unmix.", "cell": "Number 4 of 6. One cell's values scatter about the glass's.", "atoms_in_the_cell": {"Nb": 10, "O": 71, "Ti": 23}, "structure": {"method": "A learned potential's quench, last relaxed in r²SCAN+rVV10 by our DFT code.", "cubic_cell_side_angstrom": 10.917, "positions_angstrom": {"Nb": [[0.98, 0.69, 6.86], [4.86, 1.63, 7.25], [3.2, 5.01, 1.83], [1.02, 5.59, 9.53], [6.35, 6.56, 8.86], [8.4, 8.94, 8.18], [10.22, 3.11, 5.37], [1.65, 0.57, 3.55], [5.76, 10.61, 2.56], [10.61, 6.0, 3.69]], "O": [[0.43, 1.69, 2.73], [7.44, 5.42, 7.74], [7.69, 3.76, 2.28], [1.99, 0.92, 10.63], [5.87, 8.83, 2.11], [0.09, 10.38, 4.17], [2.28, 3.47, 1.39], [10.09, 9.07, 9.03], [1.62, 10.5, 8.33], [3.89, 9.51, 9.7], [3.29, 8.78, 7.0], [5.56, 0.53, 8.82], [4.33, 10.52, 3.77], [9.9, 1.23, 6.49], [7.94, 7.22, 9.7], [0.62, 7.56, 2.68], [5.34, 5.62, 6.03], [5.7, 3.25, 7.59], [7.29, 9.63, 9.67], [0.06, 9.88, 6.64], [5.79, 1.84, 2.65], [4.38, 0.19, 1.13], [4.31, 7.19, 8.48], [7.93, 5.11, 0.23], [4.86, 4.36, 1.18], [6.85, 10.71, 0.81], [6.41, 3.66, 4.5], [9.17, 3.57, 6.97], [10.23, 3.95, 3.61], [1.03, 7.67, 6.75], [8.83, 2.06, 4.44], [2.97, 1.71, 7.74], [2.02, 10.29, 2.14], [10.67, 5.14, 5.62], [5.5, 7.53, 10.65], [4.87, 10.53, 6.61], [3.4, 6.84, 2.76], [6.91, 1.36, 6.38], [0.97, 2.34, 5.51], [8.47, 0.84, 8.95], [3.92, 2.74, 9.93], [8.24, 9.96, 6.66], [7.28, 0.12, 3.78], [9.09, 6.05, 2.6], [10.28, 3.8, 0.98], [8.94, 7.44, 7.18], [2.94, 6.26, 5.47], [8.11, 5.3, 5.29], [3.02, 1.87, 3.37], [10.47, 5.56, 8.35], [0.48, 1.93, 8.37], [2.82, 8.54, 0.74], [6.8, 2.47, 10.58], [8.62, 1.66, 1.44], [8.36, 8.15, 1.14], [1.8, 7.61, 9.23], [10.71, 6.4, 10.88], [4.84, 8.15, 4.87], [4.49, 2.08, 5.48], [2.82, 5.97, 0.1], [1.28, 3.82, 9.95], [6.36, 8.26, 7.8], [9.23, 3.27, 9.66], [10.15, 7.53, 4.75], [6.09, 6.16, 3.35], [2.26, 5.36, 8.07], [5.41, 5.09, 9.49], [2.24, 8.79, 4.39], [1.26, 5.17, 2.82], [2.28, 0.16, 5.51], [3.94, 4.48, 3.61]], "Ti": [[2.2, 8.27, 2.55], [9.53, 2.2, 8.32], [0.43, 8.85, 5.08], [8.13, 0.54, 5.55], [2.69, 6.84, 7.12], [3.61, 7.53, 10.27], [6.54, 4.39, 6.26], [6.98, 0.62, 9.97], [7.44, 5.11, 3.56], [7.71, 2.01, 2.9], [6.86, 8.76, 0.46], [4.5, 6.42, 4.44], [0.57, 3.44, 2.18], [3.83, 9.59, 5.31], [4.6, 2.74, 3.81], [2.19, 2.26, 9.47], [8.99, 6.53, 0.47], [8.56, 3.34, 0.47], [5.33, 3.61, 10.51], [0.8, 8.9, 8.22], [9.3, 5.69, 6.93], [4.74, 9.29, 8.07], [3.01, 10.45, 0.36]]}}, "density": {"method": "The volume that VASP's r²SCAN+rVV10 gave after the learned potential's quench.", "known_error": "It was 4% from the measured density (root mean square) in 45 oxide glasses and dense films.", "g_per_cm3": 4.04}, "thermal_conductivity": {"method": "Calculated by the harmonic theory of Allen and Feldman, in r²SCAN+rVV10 without spin, by our plane-wave PAW DFT code. That relaxed the cell's atoms again at its volume, to 0.003 eV/Å, and found its force constants by perturbation theory, at 500 eV and Γ. They were interpolated to 4×4×4 wavevectors, with the long-ranged forces of the Born charges. A mode's diffusivity sums its couplings to the others by the heat flux, and we gave that sum's delta function a Gaussian's standard deviation of 1.1 meV, which is four spacings of the lower half of the modes. The modes have Bose–Einstein statistics, and the structure is frozen at every temperature. Anharmonicity, the long free paths of sound waves, any electrons' heat and a film's interfaces are left out.", "known_error": "It usually reads low, and it failed its check on films. For about 55 bulk oxide glasses at room temperature, it gave a median 0.8 of the measured value, and 0.65 to 1.1 for eight in ten. About a quarter of those were measured as diffusivities, which we multiplied by our own heat capacities. For 19 oxide and nitride films the median was 0.8 too, but that range was 0.5 to 1.6, and it predicted the changes between one laboratory's films no better than assuming none. In–Zn and In–Ga–Zn oxides read 0.45 to 0.75, and no oxide of Hf or Zr could be checked. Other temperatures are nearly unchecked, and the cold values can be much lower still, as Si₃N₄'s was at 100 K.", "at_300_k_w_per_m_k": 0.965, "along_x_y_and_z_at_300_k_w_per_m_k": [0.888, 1.01, 0.998], "by_temperature_w_per_m_k": {"100 K": 0.452, "150 K": 0.644, "200 K": 0.786, "250 K": 0.889, "300 K": 0.965, "400 K": 1.06, "500 K": 1.12, "600 K": 1.15}}, "dielectric_response": {"method": "Perturbation theory in r²SCAN+rVV10 by our DFT code, on a shifted 2×2×2 mesh, with the ions' part from the harmonic modes at Γ. One soft mode can dominate that part in a cell.", "known_error": "These weren't themselves checked against measurements. In 356 oxide cells both constants were a median 2% above those of a method in VASP, whose static constant erred by about 25% against measured oxides. That one was 1.6 to 1.8 times too high for five of nine films with much La or Zr, and only 0.4 to 0.6 of the four highest measured constants, those of Nb₂O₅, SrTa₂O₆, LaLuO₃ and a bismuth borate.", "electronic_dielectric_constant": 5.1, "static_dielectric_constant": 28.3, "mean_born_charges_e": {"Nb": 6.52, "O": -2.59, "Ti": 5.17}}, "run_times": ["r²SCAN+rVV10 relaxation, perturbation theory with a field and Allen–Feldman sums in our DFT code (104 atoms): 582 s on 16 vCPUs (AMD EPYC)."]}